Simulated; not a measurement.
{"film": "amorphous InGaZnO₄ (cooled at 3 K/ps)", "defect": "one added H", "method": "Plane-wave PAW DFT in VASP 6.6.1, with the potentials In_d, Ga_d_GW, Zn, O and H, at 450 eV, in a periodic amorphous cell of about 72 metal atoms, made self-consistent at the one k-point (¼, ¼, ¼). Each run begins with a rough one in PBEsol, which in a charged cell gives a BRMIX warning, as it starts from neutral atoms. Every run is a single point at a structure that r²SCAN relaxed in our DFT code, in a cell that a learned potential had quenched. A defect's structure is a minimum from a search about one site. It needn't be the lowest there, nor its charge the stable one. The cell has one defect for about 100 O, and a uniform background cancels any charge. Its O are matched to the perfect film's by the least movement, which also names any vacant site, and a distance from the defect is from the nearest of that site and its H. The O K edge is the absorption of X-rays by one O's 1s electron, in the dipole approximation, as the mean of three polarisations. The cell is made self-consistent, without spin, with a whole 1s electron or half of one taken from that O and from the cell, in the meta-GGA r²SCAN or LAK. With that density held, the empty levels are found at four special k-points. A line's energy is its level, plus the cost in total energy of the whole hole in the same functional, plus one constant for each method, which puts crystalline ZnO's highest peak at 537.6 eV, the median of seven published spectra, which span 1.1 eV. Lines are Gaussians, 1 eV wide at half height, and there are no vibrations or excitations of a second electron. Everything is for 528 to 548 eV. The edge is where the cross-section first reaches 0.25 Mb, the mean energy is weighted by it, and a peak is a maximum that stands out by 3% of the highest. An initial-state shift is the depth of r²SCAN's 1s level with no hole, less the mean in the perfect cell. For that, the levels of the half of the atoms that lie furthest from the defect are aligned with the perfect cell's. The O is the hydroxyl's, or at a vacancy the one within 4 Å whose level the vacancy changes most, up or down. It's compared with the O at the same site of the perfect film. A film's spectrum would be the mean over all its O. The initial-state shifts aren't corrected for the charged defect's periodic images or background. In, Ga and Zn count as bonded to O within 2.65, 2.35 and 2.5 Å, and to H within 2.45, 2.2 and 2.25, and H to O within 1.3.", "film's_making": "The film is modelled by 8 cubic, periodic and stoichiometric cells of 168 atoms, with no surface and no hydrogen of their own. A learned potential cooled each from a melt, at 3 K/ps from 1,900 to 700 K, at no pressure. r²SCAN relaxed the cells to zero pressure, though a cube keeps a shear stress of about 1 GPa, and aged them: it put a vacancy (neutral, and +2) or a proton at each O, or a hydride beside each metal atom, relaxed, undid that and relaxed again, and kept any form that was over 0.04 eV lower with no O–O or metal–metal bond. A wider search can still find lower ones. A sputtered or ALD film isn't made so, and its structure may differ.", "known_errors": "At three sites in r²SCAN with a whole hole, a 3×3×3 mesh in place of the four k-points changed the cross-section by 1% on average, and moved the edge and peaks by at most 0.1 eV, though a faint peak can come or go. No larger cell was tried, and no second code has repeated a spectrum.", "lab_check": "Six measured peaks of crystalline β-Ga₂O₃, In₂O₃ and Mg(OH)₂ were compared with our nearest ones. On the scale that we had fixed beforehand, from the highest peaks of ZnO and MgO, r²SCAN's with a whole hole were 1.0 eV off on average, or 30% of the peaks' spacing, which misses our bar of 15%. That matched different peaks of MgO, so after seeing the spectra we set the scale here on ZnO alone. On it the miss is 0.5 eV (15%) with a whole hole in either functional, which is no fresh test. Half a hole does as well on the oxides, but gives no separate first peak in the hydroxide. The heights weren't checked, and we found no measured spectrum of a film like these or of a defect.", "series": "O K edges: added H atoms in amorphous InGaZnO₄ (cooled at 3 K/ps)", "cell": {"name": "cell 2, site 154", "atoms_with_no_defect": "In24 Ga24 Zn24 O96", "side_Å": 12.95, "film's_density_g/cm³": 5.88}, "charge": "+1", "hydrogen_is": "a hydroxyl", "atoms_within_4_Å_of_the_defect_or_described_below,_by_their_numbers_in_this_cell,_xyz_in_Å": "H 168: 0.00 0.00 0.00; O 150: 0.36 -0.64 0.67; O 94: -0.38 0.91 -1.44; O 131: -1.16 1.56 1.44; In 16: -1.26 -0.47 2.15; In 18: 2.56 -0.02 0.76; In 2: 0.65 -2.59 -0.32; Zn 60: 1.41 1.63 -1.66; Ga 30: -0.81 -0.52 -2.55; O 154: -2.64 -1.06 0.56; O 98: 0.10 -2.06 -2.21; O 114: 2.56 -1.60 -0.55; O 109: 2.11 1.84 1.57; Ga 31: -3.37 0.00 -0.76; Zn 50: -1.58 2.44 -1.90; O 155: 3.22 1.29 -0.87; In 15: 0.28 2.31 2.75; Ga 34: -2.27 2.80 0.70; O 99: -2.72 -0.60 -2.40; O 140: 0.40 0.37 3.64; O 91: -3.19 1.85 -0.66; O 85: -1.19 -2.51 2.65; O 146: -1.28 -3.67 -0.18", "about_this_form": ["A wider search in r²SCAN has since found a lower form at this site and charge."], "O": "atom 150", "is": "a hydroxyl's O", "neighbours_(and_how_many_O_each_metal_has)": "In at 2.19 Å (6 O), In at 2.20 Å (5 O), In at 2.29 Å (5 O); H at 0.997 Å", "from_the_defect_Å": 1.0, "in_the_perfect_film": "In at 2.06 Å (6 O), In at 2.07 Å (5 O), In at 2.09 Å (5 O)", "moved_from_there_Å": 0.46, "initial-state_shift_in_r²SCAN_eV": 1.03, "of_which_the_change_from_the_perfect_film_eV": 1.74, "absorption_in_the_perfect_film": {"cross-section_in_Mb_at_every_0.5_eV_from_528_eV": {"r²SCAN, whole hole": "0.00 0.00 0.00 0.00 0.01 0.03 0.11 0.27 0.50 0.70 0.73 0.62 0.64 0.79 0.88 0.79 0.66 0.60 0.64 0.74 0.86 0.89 0.78 0.60 0.47 0.40 0.38 0.40 0.45 0.45 0.37 0.30 0.27 0.30 0.35 0.37 0.35 0.36 0.36 0.33 0.30", "r²SCAN, half a hole": "0.00 0.00 0.00 0.01 0.03 0.08 0.17 0.32 0.51 0.66 0.64 0.56 0.63 0.87 1.01 0.90 0.75 0.71 0.76 0.86 0.98 1.03 0.96 0.80 0.67 0.56 0.52 0.57 0.61 0.53 0.41 0.34 0.34 0.38 0.41 0.41 0.41 0.43 0.39 0.34 0.34", "LAK, whole hole": "0.00 0.00 0.00 0.00 0.01 0.04 0.12 0.27 0.48 0.65 0.68 0.66 0.74 0.83 0.83 0.73 0.63 0.59 0.63 0.73 0.85 0.87 0.74 0.56 0.44 0.38 0.37 0.39 0.44 0.43 0.36 0.29 0.26 0.29 0.34 0.36 0.35 0.36 0.36 0.32 0.30"}, "peaks_in_eV_(and_Mb)": {"r²SCAN, whole hole": "532.8 (0.75), 535.0 (0.88), 538.4 (0.90), 542.2 (0.47), 545.3 (0.37)", "r²SCAN, half a hole": "532.7 (0.67), 535.0 (1.01), 538.4 (1.03), 541.9 (0.61), 546.5 (0.43)", "LAK, whole hole": "532.8 (0.69), 534.7 (0.84), 538.3 (0.88), 542.2 (0.45), 546.8 (0.37)"}, "edge_eV": {"r²SCAN, whole hole": 531.45, "r²SCAN, half a hole": 531.29, "LAK, whole hole": 531.44}, "mean_energy_eV": {"r²SCAN, whole hole": 538.41, "r²SCAN, half a hole": 538.6, "LAK, whole hole": 538.38}}, "absorption_with_the_defect": {"cross-section_in_Mb_at_every_0.5_eV_from_528_eV": {"r²SCAN, whole hole": "0.00 0.00 0.00 0.00 0.00 0.00 0.00 0.00 0.00 0.02 0.07 0.22 0.44 0.66 0.74 0.77 0.87 0.96 0.90 0.84 1.03 1.51 1.76 1.43 1.00 0.74 0.57 0.46 0.39 0.37 0.39 0.38 0.36 0.34 0.30 0.27 0.27 0.28 0.30 0.27 0.26", "r²SCAN, half a hole": "0.00 0.00 0.00 0.00 0.00 0.00 0.00 0.00 0.01 0.05 0.12 0.24 0.40 0.53 0.57 0.62 0.80 1.02 0.93 0.68 0.57 0.64 0.92 1.47 1.96 1.79 1.28 0.89 0.69 0.63 0.60 0.55 0.49 0.41 0.36 0.33 0.34 0.35 0.34 0.31 0.34", "LAK, whole hole": "0.00 0.00 0.00 0.00 0.00 0.00 0.00 0.00 0.00 0.01 0.06 0.18 0.38 0.58 0.71 0.81 0.97 1.01 0.90 0.84 1.04 1.48 1.67 1.34 0.98 0.76 0.60 0.47 0.39 0.36 0.37 0.38 0.35 0.34 0.31 0.28 0.27 0.27 0.28 0.27 0.26"}, "peaks_in_eV_(and_Mb)": {"r²SCAN, whole hole": "536.5 (0.96), 538.9 (1.77)", "r²SCAN, half a hole": "536.6 (1.04), 540.1 (1.98)", "LAK, whole hole": "536.3 (1.02), 538.9 (1.68)"}, "edge_eV": {"r²SCAN, whole hole": 533.59, "r²SCAN, half a hole": 533.52, "LAK, whole hole": 533.7}, "mean_energy_eV": {"r²SCAN, whole hole": 539.29, "r²SCAN, half a hole": 539.96, "LAK, whole hole": 539.32}}, "change_from_the_perfect_film_eV": {"edge": {"r²SCAN, whole hole": 2.13, "r²SCAN, half a hole": 2.23, "LAK, whole hole": 2.26}, "mean energy": {"r²SCAN, whole hole": 0.89, "r²SCAN, half a hole": 1.36, "LAK, whole hole": 0.93}}, "run_times": ["r²SCAN ground state, with core levels and field gradients, in VASP, 2 runs (168 to 169 atoms): 448 to 777 s each on 16 vCPUs (AMD EPYC, Intel Xeon).", "r²SCAN single point with a core hole, and its absorption at that density, in VASP, 2 runs (168 to 169 atoms): 1,488 to 1,788 s each on 16 vCPUs (AMD EPYC, Intel Xeon).", "r²SCAN single point with half a core hole, and its absorption at that density, in VASP, 2 runs (168 to 169 atoms): 2,163 to 3,280 s each on 16 vCPUs (AMD EPYC).", "LAK single point with a core hole, and its absorption at that density, in VASP, 2 runs (168 to 169 atoms): 2,465 to 3,397 s each on 16 vCPUs (AMD EPYC).", "LAK ground state, with core levels and field gradients, in VASP, 2 runs (168 to 169 atoms): 923 to 940 s each on 16 vCPUs (AMD EPYC)."]}